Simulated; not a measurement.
{"formula": "In2W3O12", "space_group": "Pbcn", "property": "pair of antisites", "of": {"defect": "In and W on each other's sites", "charge": 0}, "method": {"name": "r²SCAN supercell, relaxed in a fixed cell", "program": "dft", "known_error": "It wasn't checked against measurement; in our tests larger cells changed it by up to 0.52 eV, and may change it by more where the two atoms aren't neighbours or leave their sites."}, "notes": ["Two nearby atoms of unlike elements, from among In and W, were exchanged in a supercell of 136 atoms that repeats every 13.8 Å, and all atoms were relaxed in the fixed cell.", "Only the neutral defect was calculated, though in a crystal with a gap a charged one may cost less.", "An element's sites are numbered in the order in which the structure lists them.", "The values leave out spin–orbit coupling.", "The remaining notes are on the crystal's structure and ground state.", "In a wide-gap oxide of Ti, V, Nb, Ta, Mo or W, the gap in r²SCAN is typically 0 to 15% below the measured edge of absorption, by our tests."], "values": {"energy_to_exchange_two_nearby_atoms_eV": 4.66}, "structure": {"cell": {"a": 13.412, "b": 9.7, "c": 9.796}, "sites": [["In", "8d", 0.1191, 0.2508, 0.0362], ["W", "4c", 0, 0.5243, 0.25], ["W", "8d", 0.1453, 0.1012, 0.3791], ["O", "8d", 0.0282, 0.175, 0.4184], ["O", "8d", 0.0574, 0.3718, 0.876], ["O", "8d", 0.0924, 0.4181, 0.1742], ["O", "8d", 0.1402, 0.0798, 0.9039], ["O", "8d", 0.1736, 0.1334, 0.2049], ["O", "8d", 0.2372, 0.1749, 0.4866]], "relaxed_in": "r²SCAN", "starting_structure": "a calculated one from the Materials Project"}, "ground_state": {"method": "r²SCAN", "program": "dft", "energy_above_hull_meV_per_atom": 9, "magnetic_order": "none"}, "notes_on_the_results": {"notes": ["The cheapest pair is In–W2 (3.76 Å), whose exchange takes 4.66 eV.", "The mean distance to the atoms that were nearest to each site goes from 2.13 to 1.93 Å with W on In's site (6 O, which end at 1.75 to 2.08 Å) and from 1.77 to 2.09 Å with In on W2's site (4 O, which end at 1.96 to 2.24 Å). The distances that shorten by 0.4 Å or more, to under 3.6 Å, are 1 O–W from 4.07 to 1.98 Å, 1 In–W from 3.76 to 3.20 Å, 1 In–W from 3.92 to 3.51 Å, 1 O–W from 4.37 to 2.86 Å, 1 O–O from 3.00 to 2.53 Å, 1 O–O from 3.83 to 2.57 Å and 6 more, which may include new bonds. In all, 5 O move by 0.7 to 1.6 Å.", "The crystal's gap in r²SCAN is 5.07 eV, and the swap leaves 2.0 electrons in it, about 0.4 eV above the valence band, and 2.0 electrons in it, about 0.8 eV above the valence band, and 6.0 electrons in it, about 1.4 eV above the valence band (from 1.2 to 1.6 eV in this cell), and 4.0 empty states in it, about 3.7 eV above the valence band, and 2.0 empty states in it, about 4.2 eV above the valence band. Further empty levels lie down to about 0.2 eV under the conduction band, and further filled levels lie up to about 0.2 eV above the valence band.", "A learned potential (PET-OMat) finds the crystal itself ready to distort, which may be its own error, so DFT started from the undistorted crystal. Other minima weren't looked for, and one may be lower. Also relaxed: In–W2 (3.68 Å), 0.04 eV higher; In–W1 (3.74 Å), 0.10 eV higher; In–W2 (3.92 Å), 0.45 eV higher; In–W1 (3.90 Å), 0.89 eV higher; In–W2 (3.80 Å), 0.99 eV higher."]}, "run_times": {"this_property": ["The learned potential PET-OMat, relaxations of a supercell with an antisite pair (136 atoms, 6 defect positions): 2.5 min on 16 vCPUs (AMD EPYC).", "r²SCAN relaxation in a fixed cell, 7 runs (136 atoms, 4 k-points): from 1.8 min (8 steps) to 5.4 min (21 steps) on 16 vCPUs (AMD EPYC), summing to 26 min.", "r²SCAN single point, 18 runs: from 13 s (68 atoms, 8 k-points) to 2.2 min (136 atoms, 4 k-points, spin-polarised) on 16 vCPUs (AMD EPYC), summing to 27 min.", "Together these used 15 vCPU-hours.", "Its runs, timed or not, include those on the perfect crystal."]}}